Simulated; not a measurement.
{"formula": "Na3ScF6", "space_group": "P2_1/c", "property": "point defect", "of": {"defect": "F vacancy", "site": ["F", "4e", 0.1474, 0.1792, 0.4455]}, "method": {"name": "HSE06 supercell at one k-point, with the atoms held where r²SCAN left them after a search in PBEsol, and corrected for its size", "program": "VASP 6.6.1, with our DFT code for the band gap and the permittivities, and pydefect 0.10.1 for the correction", "known_error": "Seven anion vacancies' levels were 0.5 eV from measured ones on average."}, "notes": ["Charges from +1 to −1 were calculated, in a supercell of 80 atoms whose images lie 11.1 Å apart. There, at one mean-value k-point, away from Γ, VASP relaxed nine defect structures with PBEsol, and then, with r²SCAN, the best at each charge that the defect held. A relaxation stops, often at its first step in the second functional, once it is predicted to gain under 4 meV more in the first or 8 meV in the second, and that gain is counted. One that runs out of steps may have up to 50 meV left. The size correction (after Kumagai and Oba) uses a static permittivity of 7 to 67 by axis. Of three sites it is on the one that is lowest at a charge of +1, by 0.04 and 0.07 eV in PBEsol. Its other charges were started only there, and on another site its levels may differ.", "Only the nearest neighbours are listed, so longer bonds may be left out.", "The remaining notes are on the crystal's structure and ground state.", "The gap of a halide in r²SCAN is typically 25 to 35% too narrow, by our tests."], "caution": "Some of these results are doubtful; see the notes after them.", "structure": {"cell": {"a": 5.536, "b": 5.792, "c": 9.666, "beta": 123.73}, "sites": [["Na", "2a", 0, 0, 0], ["Na", "4e", 0.221, 0.0596, 0.7399], ["Sc", "2d", 0.5, 0, 0.5], ["F", "4e", 0.1474, 0.1792, 0.4455], ["F", "4e", 0.2483, 0.7137, 0.4198], ["F", "4e", 0.3966, 0.0682, 0.2681]], "relaxed_in": "r²SCAN", "starting_structure": "a measured one from the Crystallography Open Database"}, "values": {"host_band_gap_eV": 9.33, "stable_charges": [1, 0, -1], "transition_levels": [{"charges": "+1/0", "above_valence_band_eV": 7.52, "below_conduction_band_eV": 1.81}, {"charges": "0/-1", "above_valence_band_eV": 8.34, "below_conduction_band_eV": 0.99}]}, "ground_state": {"method": "r²SCAN", "program": "our DFT code", "energy_above_hull_meV_per_atom": 0, "magnetic_order": "none"}, "notes_on_the_results": {"notes": ["VASP then ran HSE06 on three of the defect's structures and on the perfect cell, with the atoms held. Those are the states that were stable in r²SCAN or might become so, and the hybrid hasn't tested any other charge. The valence-band top is the perfect cell's highest level, moved by r²SCAN's step from its k-point to the true top, and the gap of 9.3 eV is HSE06's by our DFT code.", "As the Fermi level rises through the gap, the defect's charge goes from +1 to 0, then −1. (+1/0) lies 7.52 eV above the valence-band top and 1.81 eV below the conduction-band bottom. (0/−1) lies 8.34 eV above the valence-band top and 0.99 eV below the conduction-band bottom.", "Counting from the valence-band top, the study from r²SCAN's energies, in the same gap, has (+1/0) at 7.36 eV; (0/−1) at 8.33 eV.", "At a charge of +1, one F atom nearby moves 1.2 Å, to lie between two empty sites, and then has 1 Sc at 1.96 Å and 2 Na at 2.34 to 2.36 Å. At a charge of 0, with one unpaired electron and 71% of the atoms' spin on one Sc, its nearest Sc (at first 2.01 Å away) moves about 0.05 Å inwards, and its 2 nearest Na (at first 2.21 to 2.29 Å away) move by under 0.05 Å on average. At a charge of −1, its nearest Sc (at first 2.01 Å away) moves about 0.1 Å inwards, and its 2 nearest Na (at first 2.21 to 2.29 Å away) move by up to 0.2 Å inwards.", "In the study in r²SCAN, the last electron at a charge of −1 is bound hardly more deeply, if at all, than one that traps itself in the perfect crystal, which gains 1.95 eV with its self-interaction avoided. So it may belong or pass to the host, and that charge may not be stable. HSE06 often makes so wide a gap too narrow, by a few tenths of an eV or, in the widest, by over 2 eV, so levels may lie further from one edge or both than is given, and one just inside the true gap may be missed."]}, "run_times": {"this_property": ["Our DFT code, r²SCAN single point (20 atoms, 36 k-points): 8 s on 4 vCPUs (AMD EPYC).", "Our DFT code, HSE06 single point with band energies (20 atoms, 24 k-points, bands at 8 k-points): 95 s on 16 vCPUs (AMD EPYC).", "Our DFT code, r²SCAN single point with band energies (20 atoms, 72 k-points, bands at 4 k-points): 17 s on 4 vCPUs (AMD EPYC).", "Our DFT code, r²SCAN DFPT Γ-point phonons, permittivity and Born charges with their ground state (20 atoms, 36 k-points, further k-points of its own for the field's response): 33 s on 16 vCPUs (AMD EPYC).", "pydefect, finite-size charge corrections, 10 runs: 2 to 3 s each on 4 vCPUs, summing to 22 s.", "Its runs, timed or not, include those on the perfect crystal, and the semilocal search for the defect's structures."]}}